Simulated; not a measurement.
{"formula": "Cs6HCl2F3", "space_group": "C2/m", "property": "Bader charges", "method": {"name": "r²SCAN+rVV10, with Bader's analysis of the density", "program": "our DFT code", "known_error": "In our tests on over 100 crystals, our DFT code's and VASP's mean charges of an element differed by 0.01 e in the median, and by about 0.3 e at most, in perchlorates, where our DFT code's match a calculation with all the electrons."}, "notes": ["A Bader charge is not an oxidation state: in a salt it's usually smaller, and in an alloy it also counts how the atoms share the space.", "Our own script averages the atoms' charges, and gives any maximum of the density on a bond between two like atoms of a non-metal or metalloid to those atoms.", "The remaining notes are on the crystal's structure and ground state.", "The gap in r²SCAN+rVV10 is typically 20 to 30% too narrow, by our tests."], "values": {"mean_charges_e": {"Cs": 0.85, "H": -0.77, "Cl": -0.84, "F": -0.89}, "mean_basin_volumes_Å3": {"Cs": 37.9, "H": 22.7, "Cl": 36.6, "F": 18.6}}, "structure": {"cell": {"a": 19.649, "b": 4.43, "c": 9.062, "beta": 104.81}, "sites": [["Cs", "4i", 0.1558, 0, 0.6088], ["Cs", "4i", 0.171, 0, 0.0584], ["Cs", "4i", 0.4914, 0, 0.2548], ["H", "2a", 0, 0, 0], ["Cl", "4i", 0.3325, 0, 0.6645], ["F", "2c", 0, 0, 0.5], ["F", "4i", 0.3329, 0, 0.162]], "relaxed_in": "r²SCAN+rVV10", "starting_structure": "a calculated one from the Alexandria database"}, "ground_state": {"method": "r²SCAN+rVV10", "program": "our DFT code", "energy_above_hull_meV_per_atom": 39, "magnetic_order": "none"}, "run_times": {"this_property": ["Our DFT code, r²SCAN+rVV10 single point with Bader charges (12 atoms, 108 k-points): 6 s on 16 vCPUs (AMD EPYC)."]}}